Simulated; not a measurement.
{"formula": "HfNiCuAl", "space_group": "P-3m1", "property": "Bader charges", "method": {"name": "r²SCAN, with Bader's analysis of the density", "program": "our DFT code", "known_error": "In our tests on over 100 crystals, our DFT code's and VASP's mean charges of an element differed by 0.01 e in the median, and by about 0.3 e at most, in perchlorates, where our DFT code's match a calculation with all the electrons."}, "notes": ["Sites are numbered by element in the order of the structure's list, and are given only where an element's atoms differ by 0.05 e or more.", "A Bader charge is not an oxidation state: in a salt it's usually smaller, and in an alloy it also counts how the atoms share the space.", "Our own script averages the atoms' charges, and gives any maximum of the density on a bond between two like atoms of a non-metal or metalloid to those atoms.", "Electrons between the atoms, as in an electride, count as an atom's unless the density has a maximum there.", "The values leave out spin–orbit coupling."], "values": {"mean_charges_e": {"Hf": 1.63, "Ni": -1.69, "Cu": -1.44, "Al": 1.5}, "charges_of_unlike_sites_e": {"Al1": 1.62, "Al2": 1.38}, "mean_basin_volumes_Å3": {"Hf": 13.8, "Ni": 18.1, "Cu": 17.9, "Al": 8.5}}, "structure": {"cell": {"a": 4.116, "c": 7.957}, "sites": [["Hf", "2d", "1/3", "2/3", 0.2401], ["Ni", "2d", "1/3", "2/3", 0.9152], ["Cu", "2d", "1/3", "2/3", 0.5866], ["Al", "1a", 0, 0, 0], ["Al", "1b", 0, 0, 0.5]], "relaxed_in": "r²SCAN", "starting_structure": "a calculated one from the Open Quantum Materials Database"}, "ground_state": {"method": "r²SCAN", "program": "our DFT code", "energy_above_hull_meV_per_atom": 7, "magnetic_order": "none"}, "run_times": {"this_property": ["Our DFT code, r²SCAN single point with Bader charges (8 atoms, 972 k-points): 89 s on 4 vCPUs (Intel Xeon)."]}}